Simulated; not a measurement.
{"formula": "C11H15ClN2O3S", "space_group": "P-1", "property": "electric field gradients and quadrupole couplings", "method": {"name": "r²SCAN+rVV10", "program": "dft", "known_error": "In our tests on 74 crystals, 83 quadrupole couplings of various elements lay typically 10% from the measured ones, and within 25% four times in five, though small ones can be far off."}, "notes": ["The gradients are for atoms at rest. Vzz is the tensor's principal value of largest size. A coupling is the size of eQVzz/h, for the isotope's tabulated quadrupole moment Q (Stone, IAEA, INDC(NDS)-0833, 2021). A site's number counts its element's sites in the structure's order.", "Our tests had no ²H, and no ¹⁴N in a molecule. Where water or a CH₃, NH₃ or NH₄ group turns, a measured coupling is an average, and can be far smaller.", "The remaining notes are on the crystal's structure and ground state.", "In a crystal of molecules, the gap in r²SCAN+rVV10 was typically 35 to 45% narrower than by G₀W₀ in our tests."], "caution": "Some of these results are doubtful; see the notes after them.", "structure": {"cell": {"a": 8.347, "b": 8.444, "c": 10.254, "alpha": 75.62, "beta": 85.82, "gamma": 62.54}, "sites": [["C", "2i", -0.0034, 0.1259, 0.0978], ["C", "2i", 0.0638, 0.4424, 0.8061], ["C", "2i", 0.1077, 0.315, 0.9316], ["C", "2i", 0.1436, 0.0195, 0.7178], ["C", "2i", 0.1727, 0.8888, 0.8559], ["C", "2i", 0.1906, 0.4931, 0.7409], ["C", "2i", 0.2796, 0.1821, 0.5408], ["C", "2i", 0.2796, 0.2427, 0.9933], ["C", "2i", 0.3101, 0.0443, 0.6743], ["C", "2i", 0.3627, 0.4166, 0.8016], ["C", "2i", 0.4053, 0.2941, 0.9278], ["H", "2i", 0.0715, 0.4963, 0.2391], ["H", "2i", 0.0304, 0.1535, 0.7198], ["H", "2i", 0.105, 0.9684, 0.6436], ["H", "2i", 0.1531, 0.6506, 0.0525], ["H", "2i", 0.1549, 0.5939, 0.6449], ["H", "2i", 0.1641, 0.3148, 0.5412], ["H", "2i", 0.2117, 0.9388, 0.931], ["H", "2i", 0.2834, 0.7519, 0.8579], ["H", "2i", 0.2531, 0.805, 0.2798], ["H", "2i", 0.3133, 0.15, 0.092], ["H", "2i", 0.3488, 0.0962, 0.7484], ["H", "2i", 0.373, 0.6837, 0.4333], ["H", "2i", 0.3984, 0.2017, 0.5113], ["H", "2i", 0.4249, 0.9127, 0.67], ["H", "2i", 0.4633, 0.7593, 0.0236], ["O", "2i", 0.1472, 0.0108, 0.1491], ["O", "2i", 0.3736, 0.515, 0.1684], ["O", "2i", 0.4377, 0.6412, 0.6174], ["N", "2i", 0.0267, 0.7294, 0.0078], ["N", "2i", 0.3271, 0.6796, 0.3453], ["S", "2i", 0.4709, 0.5226, 0.2759], ["Cl", "2i", 0.2272, 0.1097, 0.4038]], "relaxed_in": "r²SCAN+rVV10", "starting_structure": "a measured one from the Crystallography Open Database"}, "values": {"sites": {"C1": {"Vzz_1e21_V_per_m2": 3.72, "asymmetry": 0.66}, "C2": {"Vzz_1e21_V_per_m2": 2.34, "asymmetry": 0.22}, "C3": {"Vzz_1e21_V_per_m2": -3.12, "asymmetry": 0.31}, "C4": {"Vzz_1e21_V_per_m2": 0.83, "asymmetry": 0.9}, "C5": {"Vzz_1e21_V_per_m2": 0.82, "asymmetry": 0.26}, "C6": {"Vzz_1e21_V_per_m2": 3.07, "asymmetry": 0.19}, "C7": {"Vzz_1e21_V_per_m2": 4.95, "asymmetry": 0.15}, "C8": {"Vzz_1e21_V_per_m2": 2.7, "asymmetry": 0.41}, "C9": {"Vzz_1e21_V_per_m2": -0.87, "asymmetry": 0.84}, "C10": {"Vzz_1e21_V_per_m2": -2.01, "asymmetry": 0.16}, "C11": {"Vzz_1e21_V_per_m2": 3.23, "asymmetry": 0.16}, "H1": {"Vzz_1e21_V_per_m2": 2.8, "asymmetry": 0.08, "isotope": "2H", "quadrupole_coupling_size_MHz": 0.194, "highest_NQR_line_MHz": 0.149}, "H2": {"Vzz_1e21_V_per_m2": 2.73, "asymmetry": 0.03, "isotope": "2H", "quadrupole_coupling_size_MHz": 0.189, "highest_NQR_line_MHz": 0.143}, "H3": {"Vzz_1e21_V_per_m2": 2.71, "asymmetry": 0.03, "isotope": "2H", "quadrupole_coupling_size_MHz": 0.187, "highest_NQR_line_MHz": 0.142}, "H4": {"Vzz_1e21_V_per_m2": 3.17, "asymmetry": 0.21, "isotope": "2H", "quadrupole_coupling_size_MHz": 0.219, "highest_NQR_line_MHz": 0.176}, "H5": {"Vzz_1e21_V_per_m2": 2.84, "asymmetry": 0.05, "isotope": "2H", "quadrupole_coupling_size_MHz": 0.196, "highest_NQR_line_MHz": 0.15}, "H6": {"Vzz_1e21_V_per_m2": 2.76, "asymmetry": 0.05, "isotope": "2H", "quadrupole_coupling_size_MHz": 0.191, "highest_NQR_line_MHz": 0.146}, "H7": {"Vzz_1e21_V_per_m2": 2.65, "asymmetry": 0.01, "isotope": "2H", "quadrupole_coupling_size_MHz": 0.183, "highest_NQR_line_MHz": 0.138}, "H8": {"Vzz_1e21_V_per_m2": 2.72, "asymmetry": 0.04, "isotope": "2H", "quadrupole_coupling_size_MHz": 0.188, "highest_NQR_line_MHz": 0.143}, "H9": {"Vzz_1e21_V_per_m2": 2.88, "asymmetry": 0.18, "isotope": "2H", "quadrupole_coupling_size_MHz": 0.199, "highest_NQR_line_MHz": 0.158}, "H10": {"Vzz_1e21_V_per_m2": 2.88, "asymmetry": 0.07, "isotope": "2H", "quadrupole_coupling_size_MHz": 0.199, "highest_NQR_line_MHz": 0.153}, "H11": {"Vzz_1e21_V_per_m2": 2.69, "asymmetry": 0.04, "isotope": "2H", "quadrupole_coupling_size_MHz": 0.186, "highest_NQR_line_MHz": 0.141}, "H12": {"Vzz_1e21_V_per_m2": 3.24, "asymmetry": 0.17, "isotope": "2H", "quadrupole_coupling_size_MHz": 0.224, "highest_NQR_line_MHz": 0.177}, "H13": {"Vzz_1e21_V_per_m2": 2.71, "asymmetry": 0.06, "isotope": "2H", "quadrupole_coupling_size_MHz": 0.187, "highest_NQR_line_MHz": 0.143}, "H14": {"Vzz_1e21_V_per_m2": 2.73, "asymmetry": 0.04, "isotope": "2H", "quadrupole_coupling_size_MHz": 0.189, "highest_NQR_line_MHz": 0.144}, "H15": {"Vzz_1e21_V_per_m2": 2.92, "asymmetry": 0.07, "isotope": "2H", "quadrupole_coupling_size_MHz": 0.202, "highest_NQR_line_MHz": 0.155}, "O1": {"Vzz_1e21_V_per_m2": -15.4, "asymmetry": 0.22, "isotope": "17O", "quadrupole_coupling_size_MHz": 9.53, "highest_NQR_line_MHz": 2.83}, "O2": {"Vzz_1e21_V_per_m2": 12.1, "asymmetry": 0.26, "isotope": "17O", "quadrupole_coupling_size_MHz": 7.51, "highest_NQR_line_MHz": 2.22}, "O3": {"Vzz_1e21_V_per_m2": 12.1, "asymmetry": 0.2, "isotope": "17O", "quadrupole_coupling_size_MHz": 7.49, "highest_NQR_line_MHz": 2.23}, "N1": {"Vzz_1e21_V_per_m2": -6.87, "asymmetry": 0.36, "isotope": "14N", "quadrupole_coupling_size_MHz": 3.4, "highest_NQR_line_MHz": 2.86}, "N2": {"Vzz_1e21_V_per_m2": -8.42, "asymmetry": 0.53, "isotope": "14N", "quadrupole_coupling_size_MHz": 4.16, "highest_NQR_line_MHz": 3.67}, "S": {"Vzz_1e21_V_per_m2": 2.4, "asymmetry": 0.32, "isotope": "33S", "quadrupole_coupling_size_MHz": 4.03, "highest_NQR_line_MHz": 2.05}, "Cl": {"Vzz_1e21_V_per_m2": 33.6, "asymmetry": 0.02, "Vzz_axis": "towards a neighbouring C", "isotope": "35Cl", "quadrupole_coupling_size_MHz": 66.4, "highest_NQR_line_MHz": 33.2}}}, "ground_state": {"method": "r²SCAN+rVV10", "program": "dft", "energy_above_hull_meV_per_atom": 202, "magnetic_order": "none"}, "notes_on_the_results": {"notes": ["By Löwdin's projections, Cl's p orbital along the axis of Vzz holds 1.31 electrons, and the two across it 1.96 each on average. These counts move charge from anions to cations, so they compare only between sites with like neighbours, and to about 0.03 electron. In our tests such counts followed large changes of a gradient, but not always those of about 10%.", "Where the asymmetry is near 1, Vzz's sign and axis say little.", "The remaining notes are on the crystal's structure and ground state.", "Its volume ends 7% smaller than in the measured structure from which it began. The calculation leaves out thermal and zero-point expansion."]}, "run_times": {"this_property": ["r²SCAN+rVV10 single point with electric field gradients (66 atoms, 75 k-points): 27 s on 16 vCPUs (AMD EPYC).", "r²SCAN+rVV10 single point (66 atoms, 75 k-points): 40 s on 16 vCPUs (AMD EPYC).", "Together these used 18 vCPU-minutes."]}}